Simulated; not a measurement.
{"material": "amorphous P₀.₇Lu₀.₃O₂.₂ on GaN", "family": "amorphous insulators on GaN and silicon carbide", "design": {"channel": "GaN", "host": "P", "guest": "Lu", "share": 0.3, "nitrogen": 0}, "what": "one periodic stack of amorphous P₀.₇Lu₀.₃O₂.₂ and GaN(0001), with two interfaces", "formula": "Ga120Lu11H18N120O88P25", "method": "Quenched from the melt with the learned potential PET-MAD, and partly relaxed in r²SCAN with the channel's inner planes held. The barriers use this stack's line-up, HSE06 edges for the channel, and dielectric-dependent PBE0 edges for the vibrating glass. The channel is two mirrored halves, whose backs are capped with hydrogen and face each other across a gap.", "check_against_measurements": {"summary": "Barriers for holes were compared with 18 photoemission values from three groups, mostly of simple oxides on GaN. A change of insulator within one group's values was 0.63 eV off, against 1.03 eV for predicting no change, but among the metal oxides alone it was hardly better than predicting no change. Barriers for electrons failed the same check (1.6 eV off, no better than no change), and oxynitrides, the interface's own dipole and the other properties are unchecked.", "properties": {"barrier for holes": {"bar": "missed, with an error in a change of 0.63 eV, where 0.5 was allowed and predicting no change gives 1.03", "least_change_taken_as_resolved": "0.65 eV"}}, "failed": {"barrier for electrons": "an error in a change of 1.63 eV, against a bar of 0.50 and 1.60 for predicting no change"}}, "known_limit": "Against 12 measured cases on GaN and SiC, ten of this method's conduction edges were within about 0.8 eV, as often high as low. MgO's was about 3 eV too low, and that of an oxide of Al and Ti 1.5 eV too high. So a change in the barrier for electrons between insulators was no better than predicting none.", "caveats": ["By our own rule, a cell is partly crystallised if its cations' strongest Bragg peak is over half a perfect crystal's. Glassy ones have 0.15 to 0.4 of it, and some lie between.", "The hybrid's gaps of these glasses can miss those of real films by about 2 eV either way. Silica's is 9.9 eV against a measured 8.9 (Afanas'ev and Stesmans, 2000), and MgO's barriers on GaN are 2.3 eV for holes and 0.1 for electrons, against a measured 1.2 and 2.8 (Supardan and colleagues, 2019)."], "quench_ps": 13.8, "partly_crystallised": false, "strongest_bragg_peak_of_the_cations": 0.172, "barriers_ev": {"electrons": 4.435, "holes": 1.577}, "r2scan_gap_at_one_k_point_ev": 1.518, "largest_force_left_ev_angstrom": 0.193, "structure_from_learned_potential": {"lattice_angstrom": [[9.567, 5.524, 0.0], [-9.567, 5.524, 0.0], [0.0, 0.0, 48.633]], "sites_fractional": [["Ga", 0.0015, 0.4977, 0.5741], ["Ga", 0.1616, 0.8266, 0.5764], ["Ga", 0.9947, 0.9969, 0.5774], ["Ga", 0.1697, 0.3372, 0.5812], ["Ga", 0.3332, 0.6674, 0.578], ["Ga", 0.3373, 0.1646, 0.5769], ["Ga", 0.5005, 0.5047, 0.5804], ["Ga", 0.6656, 0.8352, 0.5772], ["Ga", 0.5026, 0.0004, 0.5757], ["Ga", 0.6676, 0.3327, 0.5748], ["Ga", 0.8306, 0.6621, 0.5735], ["Ga", 0.8344, 0.1684, 0.5745], ["N", 0.1674, 0.6661, 0.5627], ["N", 0.3302, 0.9935, 0.5641], ["N", 0.1668, 0.1656, 0.5668], ["N", 0.3335, 0.4981, 0.5649], ["N", 0.5006, 0.8331, 0.5637], ["N", 0.5007, 0.3373, 0.5647], ["N", 0.6656, 0.6678, 0.5643], ["N", 0.8326, 0.0005, 0.5633], ["N", 0.667, 0.167, 0.5616], ["N", 0.8333, 0.4966, 0.5616], ["N", 0.9979, 0.8338, 0.5635], ["N", 0.0049, 0.3323, 0.5639], ["Ga", 0.1678, 0.6671, 0.5231], ["Ga", 0.3329, 0.9988, 0.5236], ["Ga", 0.1667, 0.1674, 0.5248], ["Ga", 0.3333, 0.4994, 0.5247], ["Ga", 0.4998, 0.8328, 0.5237], ["Ga", 0.5001, 0.335, 0.524], ["Ga", 0.6651, 0.6663, 0.5237], ["Ga", 0.8329, 0.9995, 0.5233], ["Ga", 0.6666, 0.1667, 0.5224], ["Ga", 0.8333, 0.499, 0.5222], ["Ga", 0.0003, 0.8341, 0.5232], ["Ga", 0.0018, 0.3333, 0.5235], ["N", 0.0, 0.5, 0.5104], ["N", 0.1667, 0.8333, 0.5104], ["N", 0.0, 0.0, 0.5104], ["N", 0.1667, 0.3333, 0.5104], ["N", 0.3333, 0.6667, 0.5104], ["N", 0.3333, 0.1667, 0.5104], ["N", 0.5, 0.5, 0.5104], ["N", 0.6667, 0.8333, 0.5104], ["N", 0.5, 0.0, 0.5104], ["N", 0.6667, 0.3333, 0.5104], ["N", 0.8333, 0.6667, 0.5104], ["N", 0.8333, 0.1667, 0.5104], ["Ga", 0.0, 0.5, 0.4701], ["Ga", 0.1667, 0.8333, 0.4701], ["Ga", 0.0, 0.0, 0.4701], ["Ga", 0.1667, 0.3333, 0.4701], ["Ga", 0.3333, 0.6667, 0.4701], ["Ga", 0.3333, 0.1667, 0.4701], ["Ga", 0.5, 0.5, 0.4701], ["Ga", 0.6667, 0.8333, 0.4701], ["Ga", 0.5, 0.0, 0.4701], ["Ga", 0.6667, 0.3333, 0.4701], ["Ga", 0.8333, 0.6667, 0.4701], ["Ga", 0.8333, 0.1667, 0.4701], ["N", 0.1667, 0.6667, 0.457], ["N", 0.3333, 1.0, 0.457], ["N", 0.1667, 0.1667, 0.457], ["N", 0.3333, 0.5, 0.457], ["N", 0.5, 0.8333, 0.457], ["N", 0.5, 0.3333, 0.457], ["N", 0.6667, 0.6667, 0.457], ["N", 0.8333, 1.0, 0.457], ["N", 0.6667, 0.1667, 0.457], ["N", 0.8333, 0.5, 0.457], ["N", 0.0, 0.8333, 0.457], ["N", 1.0, 0.3333, 0.457], ["Ga", 0.1667, 0.6667, 0.4167], ["Ga", 0.3333, 1.0, 0.4167], ["Ga", 0.1667, 0.1667, 0.4167], ["Ga", 0.3333, 0.5, 0.4167], ["Ga", 0.5, 0.8333, 0.4167], ["Ga", 0.5, 0.3333, 0.4167], ["Ga", 0.6667, 0.6667, 0.4167], ["Ga", 0.8333, 1.0, 0.4167], ["Ga", 0.6667, 0.1667, 0.4167], ["Ga", 0.8333, 0.5, 0.4167], ["Ga", 0.0, 0.8333, 0.4167], ["Ga", 1.0, 0.3333, 0.4167], ["N", 0.0, 0.5, 0.4036], ["N", 0.1667, 0.8333, 0.4036], ["N", 0.0, 0.0, 0.4036], ["N", 0.1667, 0.3333, 0.4036], ["N", 0.3333, 0.6667, 0.4036], ["N", 0.3333, 0.1667, 0.4036], ["N", 0.5, 0.5, 0.4036], ["N", 0.6667, 0.8333, 0.4036], ["N", 0.5, 0.0, 0.4036], ["N", 0.6667, 0.3333, 0.4036], ["N", 0.8333, 0.6667, 0.4036], ["N", 0.8333, 0.1667, 0.4036], ["Ga", 0.0, 0.5, 0.3633], ["Ga", 0.1667, 0.8333, 0.3633], ["Ga", 0.0, 0.0, 0.3633], ["Ga", 0.1667, 0.3333, 0.3633], ["Ga", 0.3333, 0.6667, 0.3633], ["Ga", 0.3333, 0.1667, 0.3633], ["Ga", 0.5, 0.5, 0.3633], ["Ga", 0.6667, 0.8333, 0.3633], ["Ga", 0.5, 0.0, 0.3633], ["Ga", 0.6667, 0.3333, 0.3633], ["Ga", 0.8333, 0.6667, 0.3633], ["Ga", 0.8333, 0.1667, 0.3633], ["N", 0.1667, 0.6667, 0.3502], ["N", 0.3333, 1.0, 0.3502], ["N", 0.1667, 0.1667, 0.3502], ["N", 0.3333, 0.5, 0.3502], ["N", 0.5, 0.8333, 0.3502], ["N", 0.5, 0.3333, 0.3502], ["N", 0.6667, 0.6667, 0.3502], ["N", 0.8333, 1.0, 0.3502], ["N", 0.6667, 0.1667, 0.3502], ["N", 0.8333, 0.5, 0.3502], ["N", 0.0, 0.8333, 0.3502], ["N", 1.0, 0.3333, 0.3502], ["H", 0.3333, 1.0, 0.3292], ["H", 0.1667, 0.1667, 0.3292], ["H", 0.3333, 0.5, 0.3292], ["H", 0.5, 0.8333, 0.3292], ["H", 0.6667, 0.6667, 0.3292], ["H", 0.6667, 0.1667, 0.3292], ["H", 0.8333, 0.5, 0.3292], ["H", 0.0, 0.8333, 0.3292], ["H", 1.0, 0.3333, 0.3292], ["Ga", 0.0007, 0.4986, 0.0029], ["Ga", 0.167, 0.8305, 0.0022], ["Ga", 0.9946, 0.9924, 0.9996], ["Ga", 0.162, 0.3268, 0.9996], ["Ga", 0.3297, 0.6652, 0.0029], ["Ga", 0.3347, 0.1656, 0.0004], ["Ga", 0.4987, 0.4995, 0.0006], ["Ga", 0.6647, 0.8313, 0.0001], ["Ga", 0.5027, 0.0052, 0.0008], ["Ga", 0.6685, 0.3369, 0.9996], ["Ga", 0.8397, 0.6653, 0.9988], ["Ga", 0.8349, 0.1662, 0.0002], ["N", 0.1666, 0.6652, 0.0154], ["N", 0.3331, 0.9987, 0.0134], ["N", 0.1643, 0.1603, 0.0121], ["N", 0.3283, 0.4942, 0.0135], ["N", 0.4997, 0.8362, 0.0135], ["N", 0.4997, 0.3339, 0.013], ["N", 0.6712, 0.6659, 0.0119], ["N", 0.8303, 0.9974, 0.013], ["N", 0.6715, 0.1714, 0.013], ["N", 0.8335, 0.4992, 0.014], ["N", 0.0005, 0.8317, 0.0138], ["N", 0.0002, 0.3314, 0.0136], ["Ga", 0.1668, 0.6666, 0.0547], ["Ga", 0.3334, 0.9998, 0.0537], ["Ga", 0.1662, 0.1655, 0.053], ["Ga", 0.3322, 0.4984, 0.0536], ["Ga", 0.5005, 0.8344, 0.0537], ["Ga", 0.5004, 0.3336, 0.0534], ["Ga", 0.6681, 0.6667, 0.0529], ["Ga", 0.8329, 0.9996, 0.0533], ["Ga", 0.668, 0.1681, 0.0533], ["Ga", 0.8329, 0.5001, 0.0537], ["Ga", 0.9996, 0.833, 0.0536], ["Ga", 0.0003, 0.3329, 0.0537], ["N", 0.0, 0.5, 0.0666], ["N", 0.1667, 0.8333, 0.0666], ["N", 0.0, 0.0, 0.0666], ["N", 0.1667, 0.3333, 0.0666], ["N", 0.3333, 0.6667, 0.0666], ["N", 0.3333, 0.1667, 0.0666], ["N", 0.5, 0.5, 0.0666], ["N", 0.6667, 0.8333, 0.0666], ["N", 0.5, 0.0, 0.0666], ["N", 0.6667, 0.3333, 0.0666], ["N", 0.8333, 0.6667, 0.0666], ["N", 0.8333, 0.1667, 0.0666], ["Ga", 0.0, 0.5, 0.1068], ["Ga", 0.1667, 0.8333, 0.1068], ["Ga", 0.0, 0.0, 0.1068], ["Ga", 0.1667, 0.3333, 0.1068], ["Ga", 0.3333, 0.6667, 0.1068], ["Ga", 0.3333, 0.1667, 0.1068], ["Ga", 0.5, 0.5, 0.1068], ["Ga", 0.6667, 0.8333, 0.1068], ["Ga", 0.5, 0.0, 0.1068], ["Ga", 0.6667, 0.3333, 0.1068], ["Ga", 0.8333, 0.6667, 0.1068], ["Ga", 0.8333, 0.1667, 0.1068], ["N", 0.1667, 0.6667, 0.12], ["N", 0.3333, 1.0, 0.12], ["N", 0.1667, 0.1667, 0.12], ["N", 0.3333, 0.5, 0.12], ["N", 0.5, 0.8333, 0.12], ["N", 0.5, 0.3333, 0.12], ["N", 0.6667, 0.6667, 0.12], ["N", 0.8333, 1.0, 0.12], ["N", 0.6667, 0.1667, 0.12], ["N", 0.8333, 0.5, 0.12], ["N", 0.0, 0.8333, 0.12], ["N", 1.0, 0.3333, 0.12], ["Ga", 0.1667, 0.6667, 0.1602], ["Ga", 0.3333, 1.0, 0.1602], ["Ga", 0.1667, 0.1667, 0.1602], ["Ga", 0.3333, 0.5, 0.1602], ["Ga", 0.5, 0.8333, 0.1602], ["Ga", 0.5, 0.3333, 0.1602], ["Ga", 0.6667, 0.6667, 0.1602], ["Ga", 0.8333, 1.0, 0.1602], ["Ga", 0.6667, 0.1667, 0.1602], ["Ga", 0.8333, 0.5, 0.1602], ["Ga", 0.0, 0.8333, 0.1602], ["Ga", 1.0, 0.3333, 0.1602], ["N", 0.0, 0.5, 0.1734], ["N", 0.1667, 0.8333, 0.1734], ["N", 0.0, 0.0, 0.1734], ["N", 0.1667, 0.3333, 0.1734], ["N", 0.3333, 0.6667, 0.1734], ["N", 0.3333, 0.1667, 0.1734], ["N", 0.5, 0.5, 0.1734], ["N", 0.6667, 0.8333, 0.1734], ["N", 0.5, 0.0, 0.1734], ["N", 0.6667, 0.3333, 0.1734], ["N", 0.8333, 0.6667, 0.1734], ["N", 0.8333, 0.1667, 0.1734], ["Ga", 0.0, 0.5, 0.2136], ["Ga", 0.1667, 0.8333, 0.2136], ["Ga", 0.0, 0.0, 0.2136], ["Ga", 0.1667, 0.3333, 0.2136], ["Ga", 0.3333, 0.6667, 0.2136], ["Ga", 0.3333, 0.1667, 0.2136], ["Ga", 0.5, 0.5, 0.2136], ["Ga", 0.6667, 0.8333, 0.2136], ["Ga", 0.5, 0.0, 0.2136], ["Ga", 0.6667, 0.3333, 0.2136], ["Ga", 0.8333, 0.6667, 0.2136], ["Ga", 0.8333, 0.1667, 0.2136], ["N", 0.1667, 0.6667, 0.2268], ["N", 0.3333, 1.0, 0.2268], ["N", 0.1667, 0.1667, 0.2268], ["N", 0.3333, 0.5, 0.2268], ["N", 0.5, 0.8333, 0.2268], ["N", 0.5, 0.3333, 0.2268], ["N", 0.6667, 0.6667, 0.2268], ["N", 0.8333, 1.0, 0.2268], ["N", 0.6667, 0.1667, 0.2268], ["N", 0.8333, 0.5, 0.2268], ["N", 0.0, 0.8333, 0.2268], ["N", 1.0, 0.3333, 0.2268], ["H", 0.3333, 1.0, 0.2478], ["H", 0.1667, 0.1667, 0.2478], ["H", 0.3333, 0.5, 0.2478], ["H", 0.5, 0.8333, 0.2478], ["H", 0.6667, 0.6667, 0.2478], ["H", 0.6667, 0.1667, 0.2478], ["H", 0.8333, 0.5, 0.2478], ["H", 0.0, 0.8333, 0.2478], ["H", 1.0, 0.3333, 0.2478], ["O", 0.4767, 0.6616, 0.875], ["O", 0.8921, 0.6607, 0.9616], ["O", 0.516, 0.5305, 0.618], ["O", 0.6692, 0.165, 0.6535], ["O", 0.1305, 0.6007, 0.8201], ["O", 0.8998, 0.3799, 0.8591], ["P", 0.0599, 0.0326, 0.7109], ["P", 0.3889, 0.3519, 0.6784], ["O", 0.8248, 0.3852, 0.8108], ["O", 0.4375, 0.0588, 0.7519], ["O", 0.3515, 0.9999, 0.9276], ["O", 0.8252, 0.1883, 0.6131], ["O", 0.6304, 0.4895, 0.9194], ["O", 0.5369, 0.9157, 0.8237], ["P", 0.2831, 0.7532, 0.6991], ["O", 0.8175, 0.128, 0.7556], ["P", 0.7247, 0.2718, 0.6795], ["P", 0.6487, 0.0514, 0.8149], ["O", 0.6822, 0.3075, 0.613], ["O", 0.9818, 0.8955, 0.8544], ["O", 0.9488, 0.9865, 0.6156], ["O", 0.2394, 0.3247, 0.6739], ["O", 0.0186, 0.65, 0.7634], ["Lu", 0.2026, 0.8589, 0.902], ["P", 0.9874, 0.2153, 0.9442], ["O", 0.7099, 0.3954, 0.6721], ["O", 0.9237, 0.9216, 0.9647], ["P", 0.1275, 0.0461, 0.8566], ["Lu", 0.6674, 0.5459, 0.648], ["O", 0.223, 0.856, 0.8293], ["O", 0.2047, 0.6705, 0.7275], ["O", 0.7608, 0.6821, 0.6972], ["O", 0.2803, 0.65, 0.6783], ["P", 0.6847, 0.1745, 0.6219], ["O", 0.4239, 0.8739, 0.7074], ["O", 0.1183, 0.2705, 0.9627], ["P", 0.3451, 0.1394, 0.6401], ["O", 0.8027, 0.4047, 0.9189], ["O", 0.6838, 0.8552, 0.6154], ["Lu", 0.9831, 0.7612, 0.6841], ["O", 0.1534, 0.7918, 0.9648], ["O", 0.9723, 0.0867, 0.927], ["O", 0.4776, 0.5317, 0.9636], ["O", 0.4294, 0.3012, 0.65], ["O", 0.5283, 0.0746, 0.9649], ["O", 0.9632, 0.6844, 0.8296], ["O", 0.8662, 0.2853, 0.6858], ["O", 0.666, 0.3675, 0.8511], ["Lu", 0.6493, 0.6564, 0.8956], ["O", 0.0524, 0.9891, 0.6807], ["O", 0.3635, 0.172, 0.9628], ["O", 0.0188, 0.525, 0.9652], ["O", 0.1681, 0.3457, 0.6194], ["P", 0.2329, 0.9721, 0.8087], ["O", 0.9457, 0.8779, 0.7248], ["Lu", 0.0615, 0.1715, 0.6484], ["O", 0.6285, 0.1738, 0.7025], ["P", 0.4438, 0.1165, 0.9459], ["P", 0.4991, 0.1471, 0.7771], ["O", 0.2283, 0.5368, 0.8959], ["O", 0.8354, 0.6179, 0.6109], ["O", 0.9496, 0.0164, 0.7755], ["P", 0.7714, 0.3362, 0.8404], ["O", 0.7991, 0.8325, 0.9186], ["O", 0.8291, 0.7829, 0.8117], ["O", 0.9986, 0.5177, 0.6121], ["P", 0.8967, 0.117, 0.7803], ["O", 0.2216, 0.0127, 0.8732], ["O", 0.3418, 0.662, 0.9646], ["O", 0.7023, 0.1647, 0.838], ["O", 0.1429, 0.9093, 0.7845], ["O", 0.415, 0.2798, 0.7015], ["O", 0.1919, 0.0607, 0.7248], ["O", 0.0547, 0.914, 0.9219], ["O", 0.5476, 0.2348, 0.9258], ["O", 0.6747, 0.3954, 0.9635], ["O", 0.5405, 0.2941, 0.7774], ["O", 0.6068, 0.7949, 0.9631], ["O", 0.1843, 0.0618, 0.8251], ["P", 0.7666, 0.7782, 0.7198], ["O", 0.0003, 0.3158, 0.9227], ["P", 0.8758, 0.7591, 0.8389], ["O", 0.0026, 0.1307, 0.7133], ["O", 0.7835, 0.0475, 0.8046], ["Lu", 0.3872, 0.0605, 0.708], ["Lu", 0.3298, 0.5397, 0.6425], ["O", 0.1986, 0.8276, 0.6917], ["P", 0.937, 0.9297, 0.9329], ["O", 0.0063, 0.2608, 0.7901], ["Lu", 0.9263, 0.8134, 0.772], ["P", 0.9783, 0.6369, 0.6223], ["P", 0.0253, 0.6579, 0.9533], ["Lu", 0.9996, 0.4638, 0.8965], ["O", 0.8065, 0.7765, 0.6476], ["O", 0.564, 0.0356, 0.6121], ["O", 0.0992, 0.7807, 0.6136], ["P", 0.6736, 0.3905, 0.9317], ["O", 0.4863, 0.5103, 0.6744], ["O", 0.9598, 0.606, 0.7131], ["O", 0.0072, 0.4429, 0.744], ["O", 0.3745, 0.061, 0.6616], ["O", 0.3359, 0.674, 0.6144], ["O", 0.8561, 0.1646, 0.9624], ["O", 0.7334, 0.7166, 0.7484], ["Lu", 0.0017, 0.4505, 0.7885], ["P", 0.371, 0.6643, 0.8945], ["O", 0.8346, 0.0152, 0.6554], ["O", 0.1125, 0.6887, 0.8682], ["P", 0.4728, 0.6621, 0.9544], ["O", 0.3875, 0.065, 0.803], ["O", 0.7674, 0.6753, 0.8597], ["P", 0.0415, 0.5899, 0.7361], ["O", 0.9522, 0.6226, 0.6528], ["O", 0.0977, 0.1563, 0.8632], ["O", 0.4021, 0.1457, 0.6113], ["O", 0.469, 0.6578, 0.9224], ["O", 0.1948, 0.1001, 0.6362], ["Lu", 0.7916, 0.1003, 0.7138], ["O", 0.7186, 0.8796, 0.7127], ["P", 0.1096, 0.699, 0.8374], ["O", 0.3677, 0.7977, 0.8977], ["O", 0.0483, 0.6569, 0.9223], ["O", 0.6172, 0.1171, 0.7886], ["P", 0.8117, 0.9042, 0.6341]]}, "structure_after_r2scan": {"lattice_angstrom": [[9.567, 5.524, 0.0], [-9.567, 5.524, 0.0], [0.0, 0.0, 48.633]], "sites_fractional": [["Ga", 0.0005, 0.4981, 0.5743], ["Ga", 0.1601, 0.8263, 0.5767], ["Ga", 0.9946, 0.9986, 0.5774], ["Ga", 0.1689, 0.3386, 0.5813], ["Ga", 0.3324, 0.6681, 0.578], ["Ga", 0.337, 0.166, 0.5771], ["Ga", 0.4999, 0.506, 0.581], ["Ga", 0.6655, 0.8354, 0.577], ["Ga", 0.5014, 0.9999, 0.5757], ["Ga", 0.6668, 0.3331, 0.5748], ["Ga", 0.8297, 0.6621, 0.574], ["Ga", 0.8329, 0.1686, 0.5747], ["N", 0.1662, 0.6664, 0.5626], ["N", 0.3293, 0.9941, 0.5644], ["N", 0.1667, 0.1667, 0.5667], ["N", 0.3332, 0.4992, 0.565], ["N", 0.5006, 0.8336, 0.5636], ["N", 0.5004, 0.3383, 0.5647], ["N", 0.6655, 0.6682, 0.5643], ["N", 0.832, 0.0015, 0.5632], ["N", 0.6659, 0.1671, 0.5615], ["N", 0.8327, 0.4972, 0.5616], ["N", 0.9967, 0.8345, 0.5637], ["N", 0.0034, 0.3326, 0.5639], ["Ga", 0.1677, 0.6672, 0.5232], ["Ga", 0.3327, 0.9989, 0.5238], ["Ga", 0.1667, 0.1677, 0.5249], ["Ga", 0.3334, 0.4995, 0.5249], ["Ga", 0.4999, 0.8329, 0.5237], ["Ga", 0.5001, 0.3354, 0.5242], ["Ga", 0.6651, 0.6662, 0.5239], ["Ga", 0.8328, 0.9997, 0.5234], ["Ga", 0.6666, 0.1667, 0.5225], ["Ga", 0.8332, 0.4992, 0.5224], ["Ga", 1.0, 0.8341, 0.5235], ["Ga", 0.0016, 0.3334, 0.5237], ["N", 0.0, 0.5, 0.5104], ["N", 0.1667, 0.8333, 0.5104], ["N", 0.0, 0.0, 0.5104], ["N", 0.1667, 0.3333, 0.5104], ["N", 0.3333, 0.6667, 0.5104], ["N", 0.3333, 0.1667, 0.5104], ["N", 0.5, 0.5, 0.5104], ["N", 0.6667, 0.8333, 0.5104], ["N", 0.5, 0.0, 0.5104], ["N", 0.6667, 0.3333, 0.5104], ["N", 0.8333, 0.6667, 0.5104], ["N", 0.8333, 0.1667, 0.5104], ["Ga", 0.0, 0.5, 0.4701], ["Ga", 0.1667, 0.8333, 0.4701], ["Ga", 0.0, 0.0, 0.4701], ["Ga", 0.1667, 0.3333, 0.4701], ["Ga", 0.3333, 0.6667, 0.4701], ["Ga", 0.3333, 0.1667, 0.4701], ["Ga", 0.5, 0.5, 0.4701], ["Ga", 0.6667, 0.8333, 0.4701], ["Ga", 0.5, 0.0, 0.4701], ["Ga", 0.6667, 0.3333, 0.4701], ["Ga", 0.8333, 0.6667, 0.4701], ["Ga", 0.8333, 0.1667, 0.4701], ["N", 0.1667, 0.6667, 0.457], ["N", 0.3333, 1.0, 0.457], ["N", 0.1667, 0.1667, 0.457], ["N", 0.3333, 0.5, 0.457], ["N", 0.5, 0.8333, 0.457], ["N", 0.5, 0.3333, 0.457], ["N", 0.6667, 0.6667, 0.457], ["N", 0.8333, 1.0, 0.457], ["N", 0.6667, 0.1667, 0.457], ["N", 0.8333, 0.5, 0.457], ["N", 0.0, 0.8333, 0.457], ["N", 1.0, 0.3333, 0.457], ["Ga", 0.1667, 0.6667, 0.4167], ["Ga", 0.3333, 1.0, 0.4167], ["Ga", 0.1667, 0.1667, 0.4167], ["Ga", 0.3333, 0.5, 0.4167], ["Ga", 0.5, 0.8333, 0.4167], ["Ga", 0.5, 0.3333, 0.4167], ["Ga", 0.6667, 0.6667, 0.4167], ["Ga", 0.8333, 1.0, 0.4167], ["Ga", 0.6667, 0.1667, 0.4167], ["Ga", 0.8333, 0.5, 0.4167], ["Ga", 0.0, 0.8333, 0.4167], ["Ga", 1.0, 0.3333, 0.4167], ["N", 0.0, 0.5, 0.4036], ["N", 0.1667, 0.8333, 0.4036], ["N", 0.0, 0.0, 0.4036], ["N", 0.1667, 0.3333, 0.4036], ["N", 0.3333, 0.6667, 0.4036], ["N", 0.3333, 0.1667, 0.4036], ["N", 0.5, 0.5, 0.4036], ["N", 0.6667, 0.8333, 0.4036], ["N", 0.5, 0.0, 0.4036], ["N", 0.6667, 0.3333, 0.4036], ["N", 0.8333, 0.6667, 0.4036], ["N", 0.8333, 0.1667, 0.4036], ["Ga", 0.0, 0.5, 0.3633], ["Ga", 0.1667, 0.8333, 0.3633], ["Ga", 0.0, 0.0, 0.3633], ["Ga", 0.1667, 0.3333, 0.3633], ["Ga", 0.3333, 0.6667, 0.3633], ["Ga", 0.3333, 0.1667, 0.3633], ["Ga", 0.5, 0.5, 0.3633], ["Ga", 0.6667, 0.8333, 0.3633], ["Ga", 0.5, 0.0, 0.3633], ["Ga", 0.6667, 0.3333, 0.3633], ["Ga", 0.8333, 0.6667, 0.3633], ["Ga", 0.8333, 0.1667, 0.3633], ["N", 0.1667, 0.6667, 0.3502], ["N", 0.3333, 1.0, 0.3502], ["N", 0.1667, 0.1667, 0.3502], ["N", 0.3333, 0.5, 0.3502], ["N", 0.5, 0.8333, 0.3502], ["N", 0.5, 0.3333, 0.3502], ["N", 0.6667, 0.6667, 0.3502], ["N", 0.8333, 1.0, 0.3502], ["N", 0.6667, 0.1667, 0.3502], ["N", 0.8333, 0.5, 0.3502], ["N", 0.0, 0.8333, 0.3502], ["N", 1.0, 0.3333, 0.3502], ["H", 0.3333, 1.0, 0.3292], ["H", 0.1667, 0.1667, 0.3292], ["H", 0.3333, 0.5, 0.3292], ["H", 0.5, 0.8333, 0.3292], ["H", 0.6667, 0.6667, 0.3292], ["H", 0.6667, 0.1667, 0.3292], ["H", 0.8333, 0.5, 0.3292], ["H", 0.0, 0.8333, 0.3292], ["H", 1.0, 0.3333, 0.3292], ["Ga", 0.0017, 0.4993, 0.0026], ["Ga", 0.1685, 0.8316, 0.002], ["Ga", 0.9941, 0.9928, 0.9999], ["Ga", 0.1623, 0.3272, 0.9994], ["Ga", 0.3306, 0.6658, 0.0024], ["Ga", 0.3358, 0.1664, 0.9999], ["Ga", 0.4999, 0.5003, 0.0003], ["Ga", 0.6665, 0.8324, 0.9995], ["Ga", 0.502, 0.0049, 0.9996], ["Ga", 0.6696, 0.3391, 0.9995], ["Ga", 0.841, 0.6664, 0.9985], ["Ga", 0.8353, 0.1672, 0.9998], ["N", 0.168, 0.666, 0.0153], ["N", 0.3343, 0.9999, 0.0133], ["N", 0.1652, 0.1609, 0.012], ["N", 0.329, 0.4946, 0.0134], ["N", 0.5006, 0.8372, 0.0132], ["N", 0.5005, 0.3349, 0.013], ["N", 0.6724, 0.6669, 0.0119], ["N", 0.8303, 0.999, 0.0132], ["N", 0.6704, 0.1715, 0.0123], ["N", 0.835, 0.5005, 0.014], ["N", 0.0019, 0.8326, 0.0138], ["N", 0.0006, 0.332, 0.0136], ["Ga", 0.167, 0.6667, 0.0545], ["Ga", 0.3336, 1.0, 0.0534], ["Ga", 0.1664, 0.1656, 0.0528], ["Ga", 0.3322, 0.4985, 0.0534], ["Ga", 0.5005, 0.8347, 0.0533], ["Ga", 0.5003, 0.3338, 0.0532], ["Ga", 0.6683, 0.6669, 0.0527], ["Ga", 0.8326, 0.9998, 0.0532], ["Ga", 0.6676, 0.1679, 0.0529], ["Ga", 0.8331, 0.5004, 0.0536], ["Ga", 0.9997, 0.8329, 0.0535], ["Ga", 0.0002, 0.333, 0.0535], ["N", 0.0, 0.5, 0.0666], ["N", 0.1667, 0.8333, 0.0666], ["N", 0.0, 0.0, 0.0666], ["N", 0.1667, 0.3333, 0.0666], ["N", 0.3333, 0.6667, 0.0666], ["N", 0.3333, 0.1667, 0.0666], ["N", 0.5, 0.5, 0.0666], ["N", 0.6667, 0.8333, 0.0666], ["N", 0.5, 0.0, 0.0666], ["N", 0.6667, 0.3333, 0.0666], ["N", 0.8333, 0.6667, 0.0666], ["N", 0.8333, 0.1667, 0.0666], ["Ga", 0.0, 0.5, 0.1068], ["Ga", 0.1667, 0.8333, 0.1068], ["Ga", 0.0, 0.0, 0.1068], ["Ga", 0.1667, 0.3333, 0.1068], ["Ga", 0.3333, 0.6667, 0.1068], ["Ga", 0.3333, 0.1667, 0.1068], ["Ga", 0.5, 0.5, 0.1068], ["Ga", 0.6667, 0.8333, 0.1068], ["Ga", 0.5, 0.0, 0.1068], ["Ga", 0.6667, 0.3333, 0.1068], ["Ga", 0.8333, 0.6667, 0.1068], ["Ga", 0.8333, 0.1667, 0.1068], ["N", 0.1667, 0.6667, 0.12], ["N", 0.3333, 1.0, 0.12], ["N", 0.1667, 0.1667, 0.12], ["N", 0.3333, 0.5, 0.12], ["N", 0.5, 0.8333, 0.12], ["N", 0.5, 0.3333, 0.12], ["N", 0.6667, 0.6667, 0.12], ["N", 0.8333, 1.0, 0.12], ["N", 0.6667, 0.1667, 0.12], ["N", 0.8333, 0.5, 0.12], ["N", 0.0, 0.8333, 0.12], ["N", 1.0, 0.3333, 0.12], ["Ga", 0.1667, 0.6667, 0.1602], ["Ga", 0.3333, 1.0, 0.1602], ["Ga", 0.1667, 0.1667, 0.1602], ["Ga", 0.3333, 0.5, 0.1602], ["Ga", 0.5, 0.8333, 0.1602], ["Ga", 0.5, 0.3333, 0.1602], ["Ga", 0.6667, 0.6667, 0.1602], ["Ga", 0.8333, 1.0, 0.1602], ["Ga", 0.6667, 0.1667, 0.1602], ["Ga", 0.8333, 0.5, 0.1602], ["Ga", 0.0, 0.8333, 0.1602], ["Ga", 1.0, 0.3333, 0.1602], ["N", 0.0, 0.5, 0.1734], ["N", 0.1667, 0.8333, 0.1734], ["N", 0.0, 0.0, 0.1734], ["N", 0.1667, 0.3333, 0.1734], ["N", 0.3333, 0.6667, 0.1734], ["N", 0.3333, 0.1667, 0.1734], ["N", 0.5, 0.5, 0.1734], ["N", 0.6667, 0.8333, 0.1734], ["N", 0.5, 0.0, 0.1734], ["N", 0.6667, 0.3333, 0.1734], ["N", 0.8333, 0.6667, 0.1734], ["N", 0.8333, 0.1667, 0.1734], ["Ga", 0.0, 0.5, 0.2136], ["Ga", 0.1667, 0.8333, 0.2136], ["Ga", 0.0, 0.0, 0.2136], ["Ga", 0.1667, 0.3333, 0.2136], ["Ga", 0.3333, 0.6667, 0.2136], ["Ga", 0.3333, 0.1667, 0.2136], ["Ga", 0.5, 0.5, 0.2136], ["Ga", 0.6667, 0.8333, 0.2136], ["Ga", 0.5, 0.0, 0.2136], ["Ga", 0.6667, 0.3333, 0.2136], ["Ga", 0.8333, 0.6667, 0.2136], ["Ga", 0.8333, 0.1667, 0.2136], ["N", 0.1667, 0.6667, 0.2268], ["N", 0.3333, 1.0, 0.2268], ["N", 0.1667, 0.1667, 0.2268], ["N", 0.3333, 0.5, 0.2268], ["N", 0.5, 0.8333, 0.2268], ["N", 0.5, 0.3333, 0.2268], ["N", 0.6667, 0.6667, 0.2268], ["N", 0.8333, 1.0, 0.2268], ["N", 0.6667, 0.1667, 0.2268], ["N", 0.8333, 0.5, 0.2268], ["N", 0.0, 0.8333, 0.2268], ["N", 1.0, 0.3333, 0.2268], ["H", 0.3333, 1.0, 0.2478], ["H", 0.1667, 0.1667, 0.2478], ["H", 0.3333, 0.5, 0.2478], ["H", 0.5, 0.8333, 0.2478], ["H", 0.6667, 0.6667, 0.2478], ["H", 0.6667, 0.1667, 0.2478], ["H", 0.8333, 0.5, 0.2478], ["H", 0.0, 0.8333, 0.2478], ["H", 1.0, 0.3333, 0.2478], ["O", 0.4816, 0.6748, 0.8746], ["O", 0.8975, 0.6638, 0.9618], ["O", 0.5142, 0.5366, 0.6183], ["O", 0.664, 0.1655, 0.6534], ["O", 0.1273, 0.622, 0.817], ["O", 0.9039, 0.39, 0.8586], ["P", 0.0448, 0.035, 0.7105], ["P", 0.3801, 0.3589, 0.6789], ["O", 0.8203, 0.4084, 0.812], ["O", 0.4302, 0.0727, 0.7519], ["O", 0.3486, 0.0165, 0.9238], ["O", 0.8204, 0.1855, 0.6132], ["O", 0.6375, 0.4936, 0.9195], ["O", 0.5118, 0.9383, 0.8254], ["P", 0.2792, 0.7627, 0.6993], ["O", 0.7835, 0.1066, 0.7534], ["P", 0.7149, 0.2739, 0.6794], ["P", 0.6337, 0.0617, 0.8148], ["O", 0.6806, 0.3072, 0.6125], ["O", 0.9417, 0.9282, 0.84], ["O", 0.9468, 0.9955, 0.6152], ["O", 0.2306, 0.3314, 0.6742], ["O", 0.0113, 0.6683, 0.7616], ["Lu", 0.1919, 0.859, 0.9013], ["P", 0.9877, 0.2162, 0.9439], ["O", 0.701, 0.3967, 0.6709], ["O", 0.9106, 0.9194, 0.966], ["P", 0.0884, 0.0438, 0.8543], ["Lu", 0.664, 0.5544, 0.6497], ["O", 0.2296, 0.8772, 0.8287], ["O", 0.197, 0.6778, 0.7271], ["O", 0.751, 0.6763, 0.6943], ["O", 0.278, 0.6611, 0.6784], ["P", 0.6803, 0.1738, 0.622], ["O", 0.4196, 0.8829, 0.7081], ["O", 0.1175, 0.2701, 0.9627], ["P", 0.3405, 0.1482, 0.6403], ["O", 0.8099, 0.4084, 0.9196], ["O", 0.6825, 0.8545, 0.6151], ["Lu", 0.982, 0.7715, 0.6825], ["O", 0.1595, 0.7929, 0.9647], ["O", 0.9703, 0.0844, 0.9276], ["O", 0.4789, 0.531, 0.9634], ["O", 0.4213, 0.3091, 0.6505], ["O", 0.5146, 0.0586, 0.9629], ["O", 0.9728, 0.7173, 0.8299], ["O", 0.8545, 0.2864, 0.6864], ["O", 0.6636, 0.3674, 0.854], ["Lu", 0.6502, 0.6585, 0.895], ["O", 0.0496, 0.0008, 0.6799], ["O", 0.3677, 0.1753, 0.9625], ["O", 0.0223, 0.5263, 0.9651], ["O", 0.1655, 0.3512, 0.6192], ["P", 0.2283, 0.9932, 0.8093], ["O", 0.9314, 0.8752, 0.7224], ["Lu", 0.0553, 0.1776, 0.6487], ["O", 0.6133, 0.1767, 0.7017], ["P", 0.4425, 0.1176, 0.9445], ["P", 0.4937, 0.1665, 0.7764], ["O", 0.2331, 0.5395, 0.8947], ["O", 0.8308, 0.6152, 0.6113], ["O", 0.9224, 0.0065, 0.7748], ["P", 0.7716, 0.3464, 0.8411], ["O", 0.8003, 0.8303, 0.9191], ["O", 0.7896, 0.7392, 0.8077], ["O", 0.9946, 0.5157, 0.6121], ["P", 0.8626, 0.1019, 0.7788], ["O", 0.132, 0.9608, 0.8721], ["O", 0.3413, 0.6596, 0.9642], ["O", 0.7159, 0.1789, 0.8365], ["O", 0.1279, 0.9267, 0.7866], ["O", 0.4046, 0.2863, 0.702], ["O", 0.1754, 0.0656, 0.7253], ["O", 0.0562, 0.9133, 0.9264], ["O", 0.5557, 0.2385, 0.926], ["O", 0.6784, 0.3993, 0.9637], ["O", 0.5415, 0.3148, 0.775], ["O", 0.6062, 0.7944, 0.9629], ["O", 0.1917, 0.0855, 0.8279], ["P", 0.7525, 0.7688, 0.7175], ["O", 0.0043, 0.3162, 0.922], ["P", 0.8602, 0.7657, 0.835], ["O", 0.9794, 0.1258, 0.7127], ["O", 0.7467, 0.0275, 0.8025], ["Lu", 0.3749, 0.067, 0.7086], ["Lu", 0.3241, 0.5458, 0.6429], ["O", 0.1962, 0.8383, 0.6915], ["P", 0.934, 0.928, 0.9344], ["O", 0.9651, 0.2484, 0.7889], ["Lu", 0.9132, 0.807, 0.7703], ["P", 0.9743, 0.6348, 0.6225], ["P", 0.0298, 0.6599, 0.9533], ["Lu", 0.0054, 0.4679, 0.8958], ["O", 0.8151, 0.7848, 0.6467], ["O", 0.5587, 0.0354, 0.6121], ["O", 0.0945, 0.7785, 0.6133], ["P", 0.6798, 0.3943, 0.9318], ["O", 0.4771, 0.5173, 0.6749], ["O", 0.9543, 0.6139, 0.7116], ["O", 0.9968, 0.4548, 0.7444], ["O", 0.3683, 0.0692, 0.6618], ["O", 0.3315, 0.678, 0.6142], ["O", 0.8564, 0.1695, 0.962], ["O", 0.7207, 0.7058, 0.7457], ["Lu", 0.992, 0.4532, 0.7886], ["P", 0.3731, 0.6707, 0.8942], ["O", 0.8272, 0.0164, 0.6551], ["O", 0.1203, 0.6964, 0.8664], ["P", 0.4732, 0.6609, 0.9541], ["O", 0.3797, 0.0925, 0.8018], ["O", 0.7781, 0.6956, 0.8602], ["P", 0.0334, 0.601, 0.7354], ["O", 0.9536, 0.6233, 0.6531], ["O", 0.0781, 0.162, 0.8641], ["O", 0.4014, 0.1557, 0.6118], ["O", 0.4689, 0.6562, 0.9223], ["O", 0.1907, 0.1088, 0.6354], ["Lu", 0.763, 0.0846, 0.7115], ["O", 0.6997, 0.8658, 0.7099], ["P", 0.1145, 0.72, 0.8361], ["O", 0.3655, 0.8003, 0.8993], ["O", 0.0508, 0.6588, 0.9222], ["O", 0.6104, 0.1374, 0.7892], ["P", 0.8114, 0.9089, 0.6336]]}, "definitions": "The barrier for holes is the channel's valence edge less the insulator's, and that for electrons is the insulator's conduction edge less the channel's. By our own rule, the glass's valence edge passes over one filled level for every 20 anions, which in oxides usually puts it 0.2 to 0.7 eV under the highest, and with nitrogen can put it further. Its conduction edge passes over up to as many empty levels that are spread over fewer than ten atoms.", "run_times": ["r²SCAN and HSE06 on the channel's crystal (4 atoms): 11 s on 16 vCPUs (Intel Xeon).", "melt, quench and vibrations of the glass with PET-MAD, 6 runs (109 atoms): 2,898 to 3,067 s each on 4 vCPUs (AMD EPYC).", "r²SCAN relaxation of the glass in the DFT code, 6 runs (109 atoms): 310 to 985 s each on 16 vCPUs (Intel Xeon).", "levels of the glass in the DFT code, once with HSE06 and twice with dielectric-dependent PBE0, 6 runs (109 atoms): 480 to 812 s each on 16 vCPUs (Intel Xeon).", "melt and quench of the insulator on the channel with PET-MAD, 10 runs (292 atoms): 722 to 2,071 s each on 16 vCPUs (AMD EPYC, Intel Xeon).", "r²SCAN relaxation of the stack in the DFT code, 10 runs (382 atoms): 522 to 1,397 s each on 16 vCPUs (Intel Xeon)."]}